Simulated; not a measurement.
{"series": "Capture at the (+2/+1) level of B_Si in 4H-SiC, alone and with a neighbouring defect", "what_changes": "the neighbour", "about": "These values are gathered from the members' own records, and the series may have further members that aren't given here. A pair of members is compared in the methods that have both. The methods disagree on it if two put it in opposite orders, each by more than any stated margin, and it's otherwise too close to tell if one is within that margin. Signs are counted likewise. A percentage is null where the mean size is within the margin. Agreement between methods doesn't show that they're right.", "quantities": [{"quantity": "the level above the valence band, in eV", "methods_and_checks": ["DFT, in supercells of 120 to 224 sites, with the screened hybrid HSE06, r²SCAN with 1/ε∞ of exact exchange (DD-r²SCAN), the middle-range hybrid HISS and plain r²SCAN. Each has its own band edges and its own curves, along the line between the two charges' minima. A small v is a vacancy. HSE06's levels passed their lab check, missing 55 measured ones, mostly in Si, Ge and GaN, by 0.13 eV on average (10% of the gap), while HISS's and r²SCAN's failed it. HSE06's differences within a host missed by 0.14 eV, nearly their own mean size, its only three in oxides were about 0.4 eV too shallow, and no gate oxide or silicon nitride was checked."], "members": [{"member": "B_Si–F_C", "note": "It lies on the hexagonal site of Si and the quasi-cubic site of C. +1 is never the stable charge. Its own record has further notes.", "HSE06": 1.76, "DD-r²SCAN": 1.85, "HISS": 2.13, "r²SCAN": 1.3}, {"member": "B_Si–Cl_C", "note": "It lies on the hexagonal site of C and the quasi-cubic site of Si. Its own record has further notes.", "HSE06": 2.27, "DD-r²SCAN": 2.35, "HISS": 2.63, "r²SCAN": 1.78}], "agreement": {"margin": 0.03, "all methods": {"on_each_member's_sign": {"agree": 2, "disagree": 0}, "on_each_pair's_order": {"agree": 1, "disagree": 0}}, "DD-r²SCAN against HSE06": {"on_each_member's_sign": {"agree": 2, "disagree": 0}, "on_each_pair's_order": {"agree": 1, "disagree": 0}, "mean_difference": 0.085, "mean_absolute_difference_as_percent_of_the_mean_size": 4.2, "mean_absolute_difference_in_changes_between_members_as_percent_of_their_mean_size": 2.0}, "HISS against HSE06": {"on_each_member's_sign": {"agree": 2, "disagree": 0}, "on_each_pair's_order": {"agree": 1, "disagree": 0}, "mean_difference": 0.365, "mean_absolute_difference_as_percent_of_the_mean_size": 18.1, "mean_absolute_difference_in_changes_between_members_as_percent_of_their_mean_size": 2.0}, "r²SCAN against HSE06": {"on_each_member's_sign": {"agree": 2, "disagree": 0}, "on_each_pair's_order": {"agree": 1, "disagree": 0}, "mean_difference": -0.475, "mean_absolute_difference_as_percent_of_the_mean_size": 23.6, "mean_absolute_difference_in_changes_between_members_as_percent_of_their_mean_size": 5.9}}}, {"quantity": "the mean of the two charges' relaxation energies, in eV", "methods_and_checks": ["DFT, in supercells of 120 to 224 sites, with the screened hybrid HSE06, r²SCAN with 1/ε∞ of exact exchange (DD-r²SCAN), the middle-range hybrid HISS and plain r²SCAN. Each has its own band edges and its own curves, along the line between the two charges' minima. A small v is a vacancy. These missed their lab check: 20 in HSE06, mostly in GaN, were too large by 0.17 eV on average (53% of their mean), as an offset and not a factor, though changes within a host were good to 28%."], "members": [{"member": "B_Si–F_C", "note": "It lies on the hexagonal site of Si and the quasi-cubic site of C. +1 is never the stable charge. Its own record has further notes.", "HSE06": 0.54, "DD-r²SCAN": 0.65, "HISS": 0.7, "r²SCAN": 0.52}, {"member": "B_Si–Cl_C", "note": "It lies on the hexagonal site of C and the quasi-cubic site of Si. Its own record has further notes.", "HSE06": 0.5, "DD-r²SCAN": 0.62, "HISS": 0.64, "r²SCAN": 0.51}], "agreement": {"margin": 0.03, "all methods": {"on_each_member's_sign": {"agree": 2, "disagree": 0}, "on_each_pair's_order": {"agree": 0, "disagree": 0, "too_close_to_tell": 1}}, "DD-r²SCAN against HSE06": {"on_each_member's_sign": {"agree": 2, "disagree": 0}, "on_each_pair's_order": {"agree": 0, "disagree": 0, "too_close_to_tell": 1}, "mean_difference": 0.115, "mean_absolute_difference_as_percent_of_the_mean_size": 22.1, "mean_absolute_difference_in_changes_between_members_as_percent_of_their_mean_size": 25.0}, "HISS against HSE06": {"on_each_member's_sign": {"agree": 2, "disagree": 0}, "on_each_pair's_order": {"agree": 1, "disagree": 0}, "mean_difference": 0.15, "mean_absolute_difference_as_percent_of_the_mean_size": 28.8, "mean_absolute_difference_in_changes_between_members_as_percent_of_their_mean_size": 50.0}, "r²SCAN against HSE06": {"on_each_member's_sign": {"agree": 2, "disagree": 0}, "on_each_pair's_order": {"agree": 0, "disagree": 0, "too_close_to_tell": 1}, "mean_difference": -0.005, "mean_absolute_difference_as_percent_of_the_mean_size": 2.9, "mean_absolute_difference_in_changes_between_members_as_percent_of_their_mean_size": 75.0}}}, {"quantity": "the classical barrier to capturing a hole, in eV, where the level is in the gap and the curves give one under 2.5", "methods_and_checks": ["DFT, in supercells of 120 to 224 sites, with the screened hybrid HSE06, r²SCAN with 1/ε∞ of exact exchange (DD-r²SCAN), the middle-range hybrid HISS and plain r²SCAN. Each has its own band edges and its own curves, along the line between the two charges' minima. A small v is a vacancy. These missed their lab check: half of 16 in HSE06 were 0.12 to 2.3 eV where the measured activation energy is under 0.09, so a high one doesn't show that the real capture is slow."], "members": [{"member": "B_Si–F_C", "note": "It lies on the hexagonal site of Si and the quasi-cubic site of C. +1 is never the stable charge. Its own record has further notes."}, {"member": "B_Si–Cl_C", "note": "It lies on the hexagonal site of C and the quasi-cubic site of Si. Its own record has further notes."}]}]}